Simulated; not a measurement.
{"formula": "CuNbO3", "space_group": "R-3c", "property": "refractive index and optical absorption", "method": {"name": "r²SCAN by independent particles, moved to HSE06's gap, without excitons, local fields, phonons or spin–orbit coupling", "program": "dft", "known_error": "In our tests on 54 crystals with direct gaps over 1.2 eV, it missed the refractive index measured below the gap by 3% on average, while Abbe numbers were about a quarter too high, and absorption near the edge was often only half the measured."}, "notes": ["The onsets share the error of HSE06's gap. In our tests on nine compounds of Cu with an early transition metal, HSE06 was usually too wide, by 0.3 eV on average, and in two such oxides of Ag it was within 0.25.", "Coordinates of k are in the reciprocal axes of the conventional cell.", "The remaining notes are on the crystal's structure and ground state.", "r²SCAN binds monovalent Cu in oxides too weakly against divalent Cu and the metal, by about 0.1 eV for each Cu atom in our test against measurement. So it makes Cu₂O unstable against CuO and Cu, though the real one is stable.", "r²SCAN puts Cu's and Ag's filled d levels too high, so such a compound's gap is typically 0.8 to 1.5 eV too narrow, and can close."], "caution": "Some of these results are doubtful; see the notes after them.", "structure": {"cell": {"a": 5.179, "c": 14.231}, "sites": [["Cu", "6a", 0, 0, 0.25], ["Nb", "6b", 0, 0, 0], ["O", "18e", 0.3809, 0, 0.25]], "relaxed_in": "r²SCAN", "starting_structure": "a calculated one from the Open Quantum Materials Database"}, "values": {"refractive_index_at_long_wavelengths": 2.99, "electronic_permittivity": 8.94, "refractive_index_at_589_nm": 3.59, "refractive_index_at_589_nm_by_polarisation": {"across c": 3.87, "along c": 2.99}, "birefringence_at_long_wavelengths": 0.039, "birefringence_at_589_nm": 0.88, "abbe_number": null, "onset_of_direct_absorption_at_1_per_μm_eV": 1.57, "onset_above_band_gap_eV": 0.18, "onset_of_direct_absorption_at_10_per_μm_eV": 1.7, "direct_absorption_at_589_nm_per_μm": 19, "efficiency_of_an_ideal_solar_cell_0.5_μm_thick_by_direct_absorption_percent": 27.0}, "ground_state": {"method": "r²SCAN", "program": "dft", "energy_above_hull_meV_per_atom": 81, "magnetic_order": "none"}, "notes_on_the_results": {"notes": ["Every transition is moved up by 0.96 eV, which makes the least direct gap 1.44 eV, as in HSE06. The band gap in HSE06 is 1.39 eV, and without phonons nothing is absorbed between the two.", "The transition across r²SCAN's least direct gap, at the zone-boundary point k = (0, 0.5, 1), is forbidden or nearly so: its Kane energy 2|p|²/m is under 0.01 eV. No transition at that point up to 3.0 eV higher has a mean Kane energy of 1 eV.", "The polarisations' onsets lie close together: their spread, from where one reaches 1 per μm to where all do, is 0.04 eV.", "Up to 8 eV, the mean ε₂, smoothed, has peaks of 11 at 2.6 eV and 7.5 at 6.6 eV.", "Light of 589 nm lies above the direct gap, so the index there is the real part of a complex one, which we haven't tested and which can change fast with the wavelength. The mean index rises by 0.1214 from 656 to 486 nm, for an Abbe number of 21.4, which doesn't count, since the crystal absorbs at or near those wavelengths.", "Sunlight (AM1.5G) offers 33.3 mA/cm² above the band gap of 1.39 eV, of which a film 500 nm thick on a mirror, with no reflection at its front, absorbs 27.0. With only the radiative loss of a perfect absorber with that gap, a film's efficiency would be 27.0%. That is as uncertain as the absorption near the edge.", "The shift exceeds the gap that it corrects, so the strength of the absorption near the edge is uncertain.", "The remaining notes are on the crystal's structure and ground state.", "Another structure of this formula, a measured one (COD 1530352) in space group C2/m, lies 48 meV per atom below the crystal."]}, "run_times": {"this_property": ["HSE06 single point with band energies (10 atoms, 196 k-points, bands at 3 k-points): 22 s on 16 vCPUs (AMD EPYC).", "r²SCAN single point with independent-particle optics, 2 runs (10 atoms, 7×7×7 k-mesh): 11 s (1 k-point for the optics, 22 empty bands) and 11 min (37 empty bands) on 4 vCPUs (AMD EPYC).", "Together these used 49 vCPU-minutes."]}}